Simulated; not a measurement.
{"formula": "ScAl3N4", "space_group": "Cm", "property": "elastic stiffness", "method": {"name": "r²SCAN, from the stresses under strains of about 1% with the atoms relaxed, at 0 K", "program": "dft", "known_error": "In our tests of r²SCAN on semiconductors and insulators without moments, the bulk modulus was typically 6% from the measured one (167 crystals), and the shear modulus 4%, mostly too high (57)."}, "notes": ["The constants are the independent ones, in Voigt's notation, with x along a and y in the plane of a and b.", "The first three moduli are a polycrystal's, as Hill's means of Reuss's and Voigt's bounds, and they give the sound speeds and the Debye temperature. The hydrostatic bulk modulus is a single crystal's, in the limit of zero pressure. The minimum conductivity is Cahill's estimate of what vibrations alone would carry in the same solid fully disordered, at high temperature, and isn't the crystal's.", "An elastically stable crystal can still have unstable vibrations.", "The remaining notes are on the crystal's structure and ground state.", "The gap in r²SCAN is typically 20 to 30% too narrow, by our tests."], "structure": {"cell": {"a": 11.564, "b": 3.205, "c": 5.596, "beta": 118.94}, "sites": [["Sc", "2a", 0, 0, 0], ["Al", "2a", 0.2402, 0, 0.8994], ["Al", "2a", 0.4946, 0, 0.4882], ["Al", "2a", 0.7479, 0, 0.4151], ["N", "2a", 0.052, 0, 0.6956], ["N", "2a", 0.3007, 0, 0.2941], ["N", "2a", 0.5628, 0, 0.2479], ["N", "2a", 0.7946, 0, 0.7943]], "relaxed_in": "r²SCAN", "starting_structure": "an ordered model of a disordered alloy, made by putting other elements into a structure from the Materials Project or the Crystallography Open Database and relaxing it with the learned potential PET-OMat"}, "values": {"bulk_modulus_GPa": 187, "shear_modulus_GPa": 90.0, "young_modulus_GPa": 233, "poisson_ratio": 0.29, "elastically_stable": true, "elastic_constants_GPa": {"C11": 296, "C12": 121, "C13": 120, "C22": 340, "C23": 125, "C33": 330, "C44": 81.3, "C55": 76.6, "C66": 97.7, "C15": -25.8, "C25": -5.7, "C35": -6.2, "C46": 0.9}, "density_g_per_cm3": 3.33, "hydrostatic_bulk_modulus_GPa": 185, "bulk_modulus_bounds_GPa": [185, 189], "shear_modulus_bounds_GPa": [88.8, 91.2], "universal_anisotropy_index": 0.15, "bulk_over_shear_modulus": 2.08, "young_moduli_along_x_y_z_GPa": [226, 270, 262], "linear_compressibilities_along_x_y_z_per_TPa": [2.14, 1.58, 1.67], "longitudinal_sound_speed_km_per_s": 9.6, "transverse_sound_speed_km_per_s": 5.2, "mean_sound_speed_km_per_s": 5.8, "debye_temperature_K": 769, "minimum_lattice_thermal_conductivity_W_per_m_K": 2.2}, "ground_state": {"method": "r²SCAN", "program": "dft", "energy_above_hull_meV_per_atom": 157, "magnetic_order": "none"}, "run_times": {"this_property": ["r²SCAN relaxation in a fixed cell for the elastic constants, 9 runs (8 atoms, 225 k-points): from 11 s (1 step) to 39 s (5 steps) on 4 vCPUs, summing to 3.5 min."]}}